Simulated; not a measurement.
{"formula": "Tl3MnIn3Cl8", "space_group": "R-3m", "property": "effective masses", "method": {"name": "r²SCAN+U+rVV10 without spin–orbit coupling or phonons, as the bare bands' conductivity masses, averaged over each edge's carriers at 300 K", "program": "The DFT code and BoltzTraP2 26.3.1", "known_error": "We have no test on magnets, whose masses depend strongly on the functional and the U."}, "notes": ["A carrier's mass is the harmonic mean over directions.", "The distance to the next band is the least at one k-point, among the states within 0.1 eV of the edge.", "A density-of-states mass is that of one band with both spins which would hold as many carriers.", "Spin–orbit coupling on its heavy atoms can change the masses markedly.", "Spin–orbit coupling splits a degenerate valence top, and can make the holes' density-of-states mass lighter.", "The moments are held in their order, which a real crystal may have lost at 300 K. Another order, even of nearly the same energy, can halve or double a heavy mass.", "These masses can depend strongly on the U, and with the same U two codes differed by a quarter in one of our tests. Real carriers in such a crystal may hop as small polarons, which are left out.", "The remaining notes are on the crystal's structure and ground state.", "In our tests on five chlorides and bromides, the gap in r²SCAN with a U was up to 1.5 eV too narrow.", "With spin–orbit coupling a gap in r²SCAN+U+rVV10 is usually too narrow, so it needn't be nearer the real one than the gap without.", "r²SCAN+U+rVV10 can choose the wrong magnetic order, or give one to a crystal that really has none."], "caution": "The crystal's structure or ground state is in some doubt; see the notes after the results.", "values": {"electron_mass_mₑ": 0.32, "electron_density_of_states_mass_mₑ": 0.29, "effective_density_of_conduction_states_at_300_K_per_cm3": 3.9e+18, "conduction_bottom_at": "Γ", "distance_to_the_next_conduction_band_of_its_spin_eV": 0.38, "distance_to_the_conduction_bottom_of_the_other_spin_eV": 0.01, "hole_mass_mₑ": 0.68, "hole_masses_by_direction_mₑ": {"in the ab plane": 0.72, "along c": 0.61}, "hole_density_of_states_mass_mₑ": 0.69, "effective_density_of_valence_states_at_300_K_per_cm3": 1.4e+19, "valence_top_at": "Γ", "distance_to_the_next_valence_band_of_its_spin_eV": 0.0, "distance_to_the_valence_top_of_the_other_spin_eV": 0.13}, "structure": {"cell": {"a": 8.847, "c": 21.699}, "sites": [["Tl", "9d", 0.5, 0, 0.5], ["Mn", "3a", 0, 0, 0], ["In", "9e", 0.5, 0, 0], ["Cl", "6c", 0, 0, 0.251], ["Cl", "18h", 0.1376, 0.8624, 0.0681]], "relaxed_in": "r²SCAN+U+rVV10 (U = 1.7 eV on Mn)", "starting_structure": "a calculated one from the Alexandria database"}, "ground_state": {"method": "r²SCAN+U+rVV10", "program": "dft", "energy_above_hull_meV_per_atom": 88, "magnetic_order": "ferromagnetic", "kind_of_order_is_decided_in_this_method": false}, "notes_on_the_results": {"notes": ["Two bands of one spin meet at the valence top, to within 5 meV.", "The remaining notes are on the crystal's structure and ground state.", "The magnetic order is undecided, since the lowest states are too close to rank with confidence. The spins lie 8.8 Å or more apart and hardly couple, so they would be paramagnetic at all but the lowest temperatures.", "The gap depends on the order: in r²SCAN+U+rVV10 and on the same k-points, another state, with opposed spins and no net moment, has a gap that is 0.06 eV wider."]}, "run_times": {"this_property": ["r²SCAN+U+rVV10 single point with band energies, 6 runs (15 atoms, 108 k-points, spin-polarised): from 18 s (bands at 19 k-points) to 1.9 min (bands at 320 k-points) on 16 vCPUs, summing to 6.0 min.", "BoltzTraP2, band interpolation and Boltzmann transport (15 atoms, 12 bands, 281 irreducible k-points): 7 s on 4 vCPUs (Intel Xeon).", "Together these used 97 vCPU-minutes."]}}